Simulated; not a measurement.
{"formula": "CsCuIn2Br8", "space_group": "R-3", "property": "Bader charges", "method": {"name": "r²SCAN+rVV10, with Bader's analysis of the density", "program": "our DFT code", "known_error": "In our tests on over 100 crystals, our DFT code's and VASP's mean charges of an element differed by 0.01 e in the median, and by about 0.3 e at most, in perchlorates, where our DFT code's match a calculation with all the electrons."}, "notes": ["A Bader charge is not an oxidation state: in a salt it's usually smaller, and in an alloy it also counts how the atoms share the space.", "Our own script averages the atoms' charges, and gives any maximum of the density on a bond between two like atoms of a non-metal or metalloid to those atoms.", "The remaining notes are on the crystal's structure and ground state.", "r²SCAN binds monovalent Cu in halides too weakly against divalent Cu and the metal, by 0.3 to 0.5 eV for each Cu atom in our tests against measurement. So it makes the real CuCl, CuBr and CuI unstable, and halides with less Cu too stable.", "r²SCAN+rVV10 puts Cu's and Ag's filled d levels too high, so such a compound's gap is typically 1 to 2 eV too narrow, and can close."], "values": {"mean_charges_e": {"Cs": 0.87, "Cu": 0.63, "In": 1.42, "Br": -0.54}, "mean_basin_volumes_Å3": {"Cs": 39.5, "Cu": 13.1, "In": 19.1, "Br": 36.0}}, "structure": {"cell": {"a": 6.772, "c": 28.644}, "sites": [["Cs", "3a", 0, 0, 0], ["Cu", "3b", 0, 0, 0.5], ["In", "6c", 0, 0, 0.2443], ["Br", "6c", 0, 0, 0.3326], ["Br", "18f", 0.0259, 0.3321, 0.5533]], "relaxed_in": "r²SCAN+rVV10", "starting_structure": "a calculated one from the Alexandria database"}, "ground_state": {"method": "r²SCAN+rVV10", "program": "our DFT code", "energy_above_hull_meV_per_atom": 55, "magnetic_order": "none"}, "run_times": {"this_property": ["Our DFT code, r²SCAN+rVV10 single point with Bader charges (12 atoms, 108 k-points): 52 s on 4 vCPUs (Intel Xeon)."]}}